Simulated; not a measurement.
{"formula": "GaAl3As4", "space_group": "P-43m", "property": "Seebeck coefficient against doping and temperature", "of": {"carriers": "holes"}, "method": {"name": "Boltzmann equation at a constant relaxation time, on r²SCAN's bands with spin–orbit coupling", "program": "The DFT code and BoltzTraP2 26.3.1"}, "notes": ["BoltzTraP2 interpolated the bands from 135 k-points that symmetry leaves distinct, and misses further points near the edges by about 1 meV.", "Each mass is that of one parabolic band with as many holes and the same conductivity or Seebeck coefficient.", "While one sign of carrier conducts, the coefficient depends on how the relaxation time changes with energy, and not on its length. The second set of values has scattering in proportion to the density of states, which in doped crystals missed measurements by more, nearly always falling short, and sometimes had the wrong sign.", "Doping only moves the Fermi level in the static crystal's bands, which is crude at 10²¹ per cm³. Phonon drag and polarons are left out, and whether the crystal can be so doped or so heated isn't calculated.", "The remaining notes are on the crystal's structure and ground state.", "The gap in r²SCAN is typically 20 to 30% too narrow, by our tests."], "caution": "Some of these results are doubtful; see the notes after them.", "values": {"net_doping_per_cm3": [1e+18, 1e+19, 1e+20, 1e+21], "seebeck_coefficient_microvolt_per_K": {"300 K": [487, 293, 131, 48], "600 K": [603, 406, 222, 92], "900 K": [674, 476, 285, 129]}, "seebeck_coefficient_with_scattering_by_density_of_states_microvolt_per_K": {"300 K": [417, 226, 75, 24], "600 K": [522, 326, 149, 49], "900 K": [588, 392, 205, 75]}, "conductivity_over_relaxation_time_1e18_per_ohm_m_s": {"300 K": [0.051, 0.51, 4.8, 44], "600 K": [0.048, 0.47, 4.6, 43], "900 K": [0.046, 0.46, 4.5, 43]}, "undoped_seebeck_coefficient_microvolt_per_K": {"900 K": -333}, "undoped_seebeck_coefficient_with_scattering_by_density_of_states_microvolt_per_K": {"900 K": -753}, "undoped_conductivity_over_relaxation_time_1e18_per_ohm_m_s": {"900 K": 0.0008}, "undoped_carriers_of_each_sign_per_cm3": {"900 K": 5200000000000000.0}, "fermi_level_below_the_valence_band_top_eV": {"300 K": [-0.08, -0.02, 0.07, 0.28], "600 K": [-0.22, -0.1, 0.04, 0.27], "900 K": [-0.39, -0.21, -0.02, 0.25]}, "conductivity_mass_in_electron_masses": {"300 K": [0.55, 0.56, 0.59, 0.65], "600 K": [0.59, 0.59, 0.61, 0.65], "900 K": [0.62, 0.62, 0.62, 0.65]}, "seebeck_mass_in_electron_masses": {"300 K": [0.95, 0.96, 1.1, 1.6], "600 K": [1.2, 1.2, 1.3, 1.6], "900 K": [1.4, 1.4, 1.4, 1.7]}, "highest_power_factor_over_relaxation_time_1e10_W_per_m_K2_s": {"300 K": 9.9, "600 K": 36, "900 K": 72}, "doping_at_that_power_factor_per_cm3": {"300 K": 1e+21, "600 K": 1e+21, "900 K": 1e+21}, "seebeck_coefficient_at_that_power_factor_microvolt_per_K": {"300 K": 48, "600 K": 92, "900 K": 129}, "with_a_coefficient_of_at_least_100_microvolt_per_K": {"highest_power_factor_over_relaxation_time_1e10_W_per_m_K2_s": {"300 K": 8.9, "600 K": 36}, "doping_at_that_power_factor_per_cm3": {"300 K": 2e+20, "600 K": 8e+20}, "seebeck_coefficient_at_that_power_factor_microvolt_per_K": {"300 K": 102, "600 K": 101}}, "gap_of_these_bands_eV": 1.42}, "structure": {"cell": {"a": 5.677}, "sites": [["Ga", "1a", 0, 0, 0], ["Al", "3c", 0, 0.5, 0.5], ["As", "4e", 0.2504, 0.2504, 0.2504]], "relaxed_in": "r²SCAN", "starting_structure": "an ordered model of a disordered alloy, made by putting other elements into a structure from the Materials Project or the Crystallography Open Database and relaxing it with the learned potential PET-OMat"}, "ground_state": {"method": "r²SCAN", "program": "dft", "energy_above_hull_meV_per_atom": 3, "magnetic_order": "none"}, "notes_on_the_results": {"notes": ["The bands have a gap of 1.42 eV, against a gap of 1.52 eV without spin–orbit coupling.", "Within 0.3 eV of their top, the valence bands have maxima at Γ (one valley, shared by 2 bands) and at Γ (one valley, 0.30 eV lower).", "The undoped values hang on the gap, and the coefficient above all on the assumption that electrons and holes have the same relaxation time. At 900 K they hold only for a perfect crystal, since a real one's defects can outnumber so few carriers. At 300 and 600 K the gap is too wide for the sums to give them.", "The highest power factor is sought among the dopings of 10¹⁷ to 10²¹ per cm³ that give the coefficient the carriers' own sign, and leave the Fermi level within 0.5 eV of the gap. At 300, 600 and 900 K it is still rising at one of those limits. At 300 and 600 K its coefficient is under 100 μV/K in size, so the carriers' own conduction of heat would leave a poor thermoelectric."], "on_the_method": {"known_error": "In our only tests with gaps over 1 eV in r²SCAN, on three oxides and TiCoSb, whose gaps reach 2.2 eV, it fell short of all 14 measured coefficients, typically by a third."}}, "run_times": {"this_property": ["r²SCAN+SOC single point with band energies, 2 runs (8 atoms, 54 k-points): 14 s (bands at 4 k-points) and 21 s (bands at 19 k-points) on 4 vCPUs (AMD EPYC).", "r²SCAN+SOC single point with band energies, 2 runs (8 atoms, 54 k-points): 14 s (bands at 69 k-points) and 21 s (bands at 75 k-points) on 16 vCPUs (AMD EPYC).", "BoltzTraP2, band interpolation and Boltzmann transport (8 atoms, 26 bands, 135 irreducible k-points): 20 s on 4 vCPUs (AMD EPYC).", "BoltzTraP2, band interpolation and search for valleys (8 atoms, 26 bands, 135 irreducible k-points): 19 s on 4 vCPUs (AMD EPYC).", "Together these used 14 vCPU-minutes."]}}